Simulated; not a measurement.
{"formula": "CoTiO3", "space_group": "R-3", "property": "the electronic and static permittivities, Born charges and optical vibrations at Γ", "method": {"name": "the dielectric response, starting from the crystal as relaxed in PBE+D3", "program": "our DFT code", "as_run": ["Our DFT code calculated the response to a field and the vibrations at Γ by perturbation theory in PBE+D3, for the relaxed crystal, in its magnetic order. The k-mesh may be coarse for the vibrations. It wasn't refined further, since a small error in their forces would change the static permittivity by under 4%."], "in_general": "Perturbation theory gives the electronic permittivity and, except in most magnets, the Born charges. Where it can't take the ground state's functional, another stands in. Harmonic vibrations give the ions' part. Against measurements, r²SCAN's electronic permittivity was typically 5% off (HSE06's 2%), at worst 31% high or 66% low, and the top frequency 3%. Across 120 crystals, r²SCAN's static permittivity was typically 4% off below 20, and 21% above. Our DFT code gives the electrons' response and force constants. A repeat uses VASP. Our own scripts take slopes where runs give only forces or Berry phases, impose symmetry and sum rules, find the modes, and apply Gonze and Lee's formulas.", "caveats": ["In our tests r²SCAN's ε∞ was 7% above measurement in GaAs, but 29% in Cu₂O, whose band edge has d states."]}, "caution": "Some of these results are doubtful; see the notes after them.", "structure": {"cell": {"a": 5.033, "c": 13.873}, "sites": [["Co", "6c", 0, 0, 0.1477], ["Ti", "6c", 0, 0, 0.3551], ["O", "18f", 0.0184, 0.3654, 0.9199]], "relaxed_in": "PBE+D3", "starting_structure": "a measured one from the Crystallography Open Database"}, "values": {"electronic_permittivity": null, "static_permittivity": null, "refractive_index": null, "birefringence": null, "lowest_optical_vibration_at_Γ_in_cm⁻¹": null, "highest_vibration_at_Γ_without_the_longitudinal_shift_in_cm⁻¹": null, "highest_vibration_at_Γ_with_the_longitudinal_shift_in_cm⁻¹": null}, "notes_on_the_results": {"notes": ["Our DFT code calculated the response to a field and the vibrations at Γ by perturbation theory in PBE+D3, for the relaxed crystal, in its magnetic order. The k-mesh may be coarse for the vibrations. It wasn't refined further, since a small error in their forces would change the static permittivity by under 4%.", "This tool's values are printed only as calculated, and are too unsure to count as results. In PBE+D3 the least direct gap is only 0.18 eV, which is under the limit that we set for relying on the response to a field.", "Electronic permittivity ε∞, with the ions held: 26.92 in the plane of a and b and 9.48 along c, with a mean of 21.11. Well below the gap and above the vibrations, the mean gives a refractive index of 4.594, and the birefringence is 2.109, with the lower index for a field along c. In PBE+D3, whose gaps are usually too narrow, the least direct gap is only 0.18 eV, so the index and the figures that follow from it may be too large. In our tests r²SCAN's ε∞ was 7% above measurement in GaAs, but 29% in Cu₂O, whose band edge has d states.", "Born charges in e, as means over directions: Co +2.02 (principal values +1.75, +1.75 and +2.57), Ti +5.13 (principal values +4.20, +5.59 and +5.59), O −2.38 (principal values −2.95, −2.69 and −1.51).", "Static permittivity, with the ions free and the cell held: 44.3 in the plane of a and b and 21.7 along c, with a mean of 36.7. Of the 15.6 that the ions add to the mean, 6.45 comes from the vibration at 286 cm⁻¹ (kinetic energy 75% O and 18% Co), 2.56 from that at 249 cm⁻¹ (49% Co and 49% O) and 2.11 from that at 224 cm⁻¹ (45% Ti, 42% Co and 13% O). The polar vibrations' mean frequency, weighted by what each adds and taken over inverse squares, is 290 cm⁻¹.", "Optical vibrations at Γ, without the longitudinal shift, run from 163 to 649 cm⁻¹, and number 27. The lowest one's kinetic energy is 90% Co, and the highest one's 99% O. With the field that a long polar wave brings, the highest frequency in any direction is 674 cm⁻¹, and that vibration's kinetic energy is 85% O and 15% Ti."], "on_the_method": {"caveats": ["This tool's values are printed only as calculated, and are too unsure to count as results.", "In PBE+D3, whose gaps are usually too narrow, the least direct gap is only 0.18 eV, so the index and the figures that follow from it may be too large.", "D3's coefficients change steeply with this crystal's size, which may have given it a false cell, energy, modulus or magnetic order."]}}, "run_times": {"this_calculation": ["Our DFT code, PBE+D3 DFPT Γ-point phonons, permittivity and Born charges with their ground state (20 atoms, 242 k-points, 968-point k-mesh for the field's response in a reduced basis, spin-polarised): 12 min on 32 vCPUs (AMD EPYC)."]}}